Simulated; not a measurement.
{"property": "formation energy and charge levels of a defect in a 2D semiconductor or insulator", "host": "monolayer MoTe₂ (2H)", "formula": "MoTe2", "defect": "Ga on a site of Te", "symbol": "Ga_Te", "series": ["Atoms on a site of Te, in monolayer MoTe₂, with what is put in changing", "Monolayers with Ga on the site of an anion, with the host changing"], "method": "Plane-wave PAW DFT in our DFT code, on a free-standing monolayer that repeats only in its plane, with no symmetry and no vibrations. r²SCAN+rVV10 made 76 rough relaxations in a cell of 36 sites at one k-point, from different sites, remade bonds, random moves and net spins, and from the lowest neutral shapes among 120 relaxations in the learned potential PET-MAD and in another. r²SCAN+rVV10 relaxed the lowest few at each charge in the main cell of 108 sites at Γ, and HSE06, which has no dispersion here, relaxed the lowest few of those, and each charge's shape at the next. r²SCAN+rVV10 also tried HSE06's lowest. rev-vdW-DF2 relaxed only r²SCAN+rVV10's lowest, or failing that HSE06's. Each of these three functionals has its own lattice, which is held. Forces were brought under 0.025 eV/Å. The charges from −2 to +2 were tried. The screened hybrid is a single point on HSE06's structure. It is r²SCAN with a share of exact exchange that follows the sheet's calculated screening, from 5% at short range to 100% at long range. Spin–orbit coupling is only in the values that name it, which are single points with any moment along the normal. Each listed charge's lowest state in the main cell was tested by our DFT code's search for lower electronic states. A charged cell is corrected to a lone defect by our own form of the dielectric-slab correction (after Komsa and others, Phys. Rev. X 4, 031044), with r²SCAN+rVV10's static polarisabilities and the far atoms' potentials.", "lab_check_and_known_error": "This kind missed its lab check for levels, sites and ionisation energies, and passed it for the type of doping. The levels were measured by tunnelling in Mo and W dichalcogenides on substrates, while these sheets are free, and are themselves uncertain by 0.1 to 0.35 eV. With spin–orbit shifts added, HSE06's one-electron levels missed 21 measured depths by 0.30 eV on average (14% of the gap, against a mark of 10%), mostly by being shallower, and ordered 87% of clearly different pairs rightly. Its charge transition levels missed 12 by 0.29 eV (15%), the screened hybrid's by 0.27 (14%), and both ordered only 55% rightly. HSE06 had the measured type of doping in 24 of 26 cases, and the site, shape or spin in 10 of 14, some of them measured on thicker crystals, and two hosts' ionisation energies missed by 3% on average. Before doubtful measurements were set aside those were 25 of 29, 10 of 15 and, for three hosts, 6%. No formation energy was checked against a measurement. In r²SCAN+rVV10, and mostly in Mo and W dichalcogenides, a cell about twice as large moved formation energies and levels by 0.02 eV on average (under 1% of the mean energy or gap), though a shallow carrier's can move by 0.2. In that functional VASP repeated 49 formation energies to 0.02 eV on average (0.7% of their mean size), and 99 levels to under 0.01 eV (0.3% of the gap). In 59 cases from across this kind, a search with three times the starts found an HSE06 state that was over 0.1 eV lower (4% of a typical gap) at 10 of 195 charges, by up to 0.85 eV, though at none in a Mo or W dichalcogenide.", "definitions": "A defect counts as named while its guests stay near their sites and no other atom leaves its own by most of a bond. Other defects of the same atoms, such as swaps, weren't searched in full. Charge transition levels are thermodynamic, between the lowest shapes and spins found at each charge, and include the weakly screened energy of charging a sheet in vacuum. Of the band gaps, only the screened hybrid's and G₀W₀'s have that energy too, so a level just beyond another method's edge (a negative depth) can be inside a free sheet's gap. The screened hybrid's depths can be a few tenths of an eV too large, as its gap is mostly wider than G₀W₀'s and lacks spin–orbit coupling. A substrate or a dielectric would narrow the gap, and make donors and acceptors shallower. A carrier spreads over the cell if its mean weight on the outer half of the atoms is over 60% of that on all. A charge that is only such a carrier isn't counted, and a method that doesn't hold a charge has no value for its levels. A defect that is positive at mid-gap acts as a donor, and one that is negative as an acceptor, while a neutral one may still be a deep trap. There two charges are given where a level lies within 0.1 eV, and a neutral defect's spread carrier counts as given up. The screening length is 2π times the in-plane polarisability. One-electron levels are Kohn–Sham eigenvalues above that method's valence band, aligned by the far atoms with no charge correction. They're among the ten bands on either side of the last filled one, less those that spread over the cell. Without spin or spin–orbit coupling each holds two electrons. HSE06's solid reservoirs have r²SCAN+rVV10's cells, which are scaled to its own minimum unless they hold layers, chains or molecules. In a limit that is rich in one of the host's elements, the monolayer sets the other's, and no further compound is considered. A method in which the monolayer is unstable against its elements has no such limits. Heights count from the bent sheet, and nearest atoms are in Å from the defect's middle, with z along the normal. Moments are Hirshfeld's. A small v is a vacancy.", "notes": ["Ga_Te(+1) has another spin within 0.05 eV in HSE06, so its spin is undecided.", "In r²SCAN+rVV10 the level to the charge +2 lies well inside the valence band, and isn't listed.", "In r²SCAN+rVV10 the level to the charge -2 lies well inside the conduction band, and isn't listed."], "host_values": {"lattice_constants_Å": {"HSE06": [3.512], "r²SCAN+rVV10": [3.54], "rev-vdW-DF2": [3.538]}, "bonds_in_HSE06_Å": {"Mo–Te": [2.7]}, "band_gap_eV": {"HSE06": 1.57, "screened hybrid": 1.9, "r²SCAN+rVV10": 1.17, "rev-vdW-DF2": 1.11, "r²SCAN+rVV10 with spin–orbit coupling": 1.04, "G₀W₀ from r²SCAN, on HSE06's structure": 1.67}, "valence_band_from_the_vacuum_eV": {"HSE06": -5.22, "screened hybrid": -5.4, "r²SCAN+rVV10": -5.08, "rev-vdW-DF2": -5.08, "r²SCAN+rVV10 with spin–orbit coupling": -4.95}, "static_screening_length_in_r²SCAN+rVV10_Å": 67.6, "carriers_trapped_by_the_perfect_sheet": {"about": "In the same cells and methods, the sheet with no defect was searched for a pair of holes or of electrons that traps itself, from joined atoms and broken bonds, and in HSE06 for a single carrier, from a few distortions. A positive depth means that they are lower trapped than in the band, and a negative one that the state is metastable. No barrier to trapping was calculated, and none of this was checked against a measurement.", "states": [{"carriers": "an electron", "structure_in_HSE06": "No bond is made or broken. The largest moment is 0.78 μB, on Mo.", "transition": "(0/-1)", "below_the_conduction_band_eV": {"HSE06": -0.06, "screened hybrid": 0.02}}, {"carriers": "two electrons", "structure_in_HSE06": "No bond is made or broken. The largest moment is 0.80 μB, on Mo.", "transition": "(0/-2)", "below_the_conduction_band_eV": {"HSE06": -0.33, "screened hybrid": -0.24}}]}, "formation_energy_eV_per_formula_unit": {"HSE06": -1.0, "r²SCAN+rVV10": -0.66, "rev-vdW-DF2": -0.53}}, "formation_energy_when_neutral_eV": {"from solid Ga (Cmce) and solid Te (P3_121)": {"HSE06": 2.07, "r²SCAN+rVV10": 2.1, "rev-vdW-DF2": 1.95}, "on the two limits": "They are lower bounds, since a guest's own compounds with the host's elements may form first, which can raise them by several eV.", "Mo-rich, with Ga from solid Ga (Cmce)": {"HSE06": 1.57, "r²SCAN+rVV10": 1.76, "rev-vdW-DF2": 1.68}, "Te-rich, with Ga from solid Ga (Cmce)": {"HSE06": 2.07, "r²SCAN+rVV10": 2.1, "rev-vdW-DF2": 1.95}}, "charge_with_the_Fermi_level_at_mid_gap": {"HSE06": "0 or -1", "screened hybrid": "0 or -1", "r²SCAN+rVV10": "0 or -1", "rev-vdW-DF2": "0 or -1"}, "charges_stable_within_the_gap": {"HSE06": [0, -1], "screened hybrid": [1, 0, -1]}, "charge_transition_levels": [{"transition": "(+1/0)", "from_the_vacuum_eV": {"HSE06": -5.26, "screened hybrid": -5.22, "r²SCAN+rVV10": -5.25, "rev-vdW-DF2": -5.17, "r²SCAN+rVV10 with spin–orbit coupling": -5.21}, "above_the_valence_band_eV": {"HSE06": -0.05, "screened hybrid": 0.17, "r²SCAN+rVV10": -0.18, "rev-vdW-DF2": -0.09, "r²SCAN+rVV10 with spin–orbit coupling": -0.27}, "below_the_conduction_band_eV": {"HSE06": 1.62, "screened hybrid": 1.73, "r²SCAN+rVV10": 1.35, "rev-vdW-DF2": 1.2, "r²SCAN+rVV10 with spin–orbit coupling": 1.31}}, {"transition": "(0/-1)", "from_the_vacuum_eV": {"HSE06": -4.51, "screened hybrid": -4.49, "r²SCAN+rVV10": -4.53, "rev-vdW-DF2": -4.56, "r²SCAN+rVV10 with spin–orbit coupling": -4.51}, "above_the_valence_band_eV": {"HSE06": 0.71, "screened hybrid": 0.91, "r²SCAN+rVV10": 0.55, "rev-vdW-DF2": 0.52, "r²SCAN+rVV10 with spin–orbit coupling": 0.44}, "below_the_conduction_band_eV": {"HSE06": 0.86, "screened hybrid": 0.99, "r²SCAN+rVV10": 0.63, "rev-vdW-DF2": 0.59, "r²SCAN+rVV10 with spin–orbit coupling": 0.6}}], "agreement_of_the_methods": "HSE06, r²SCAN+rVV10 and rev-vdW-DF2 agree on the sign of the formation energy from the elements, and span 0.15 eV, or 7% of the largest. HSE06, screened hybrid, r²SCAN+rVV10 and rev-vdW-DF2 agree on its charge at mid-gap, though a level lies close to there. From the vacuum, the 4 functionals' (+1/0) levels span 0.09 eV, or 6% of HSE06's gap. From the vacuum, the 4 functionals' (0/-1) levels span 0.07 eV, or 4% of HSE06's gap.", "states": [{"charge": 1, "method": "HSE06", "net_spin_μB": 0, "structure": "One Ga lies 0.48 Å inwards and 0.20 Å sideways from a site of Te, with 3 Mo at 2.45 and 2.58 (×2) Å and 1 Te at 3.03 Å.", "Bader_charges_e": ["Ga +0.19"], "one_electron_levels_in_the_gap_eV": {"HSE06": ["0.61: empty, 58% on Mo, 33% on Te, 9% on Ga", "1.42: empty, 77% on Mo, 22% on Te", "1.57: empty, 50% on Mo, 28% on Te, 22% on Ga"], "r²SCAN+rVV10 with spin–orbit coupling": ["0.16 (×2): empty", "0.93 (×2): empty"]}, "charge_correction_eV": 0.66, "nearest_atoms": ["Ga 0.00 0.00 1.28", "Mo 0.00 -2.04 -0.08", "Mo 1.71 1.39 -0.05", "Mo -1.72 1.39 -0.05", "Te 0.00 0.17 -1.74", "Te 1.74 -2.88 1.80", "Te -1.75 -2.88 1.80", "Te -3.42 0.22 1.74", "Te 3.42 0.22 1.74", "Te -1.71 3.27 1.83", "Te 1.71 3.27 1.83", "Mo 3.43 -1.83 -0.02", "Mo -3.43 -1.83 -0.02"], "next_states_found": [{"higher_by_eV": {"HSE06": 0.02}, "net_spin_μB": 2, "structure": "One Ga lies 0.40 Å inwards from a site of Te, with 3 Mo at 2.55 Å."}, {"higher_by_eV": {"HSE06": 0.08}, "net_spin_μB": 0, "structure": "One Ga lies 0.43 Å inwards from a site of Te, with 3 Mo at 2.54 (×2) and 2.56 Å and 1 Te at 3.09 Å. Its moments are opposed (a broken-symmetry state), so this isn't a true gap between multiplets."}]}, {"charge": 0, "method": "HSE06", "net_spin_μB": 1, "structure": "One Ga lies 0.53 Å inwards and 0.16 Å sideways from a site of Te, with 3 Mo at 2.50 (×2) and 2.64 Å and 1 Te at 2.95 Å.", "largest_moments_μB": ["Mo 0.79", "Mo 0.11", "Mo 0.08", "Ga 0.08", "Mo -0.06", "Mo -0.06", "Mo -0.05"], "Bader_charges_e": ["Ga +0.20"], "one_electron_levels_in_the_gap_eV": {"HSE06": ["0.83: down, empty, 62% on Mo, 25% on Te, 13% on Ga"], "r²SCAN+rVV10 with spin–orbit coupling": ["0.33: empty"]}, "nearest_atoms": ["Ga 0.00 0.00 1.23", "Mo 0.19 -2.12 -0.07", "Mo -1.74 1.25 -0.07", "Mo 1.97 1.17 -0.08", "Te 0.11 0.08 -1.72", "Te -1.59 -2.95 1.79", "Te -3.35 0.12 1.78", "Te 3.59 0.07 1.77", "Te 1.84 3.11 1.77", "Te -1.63 3.16 1.80", "Te 1.90 -2.97 1.80", "Mo -3.30 -1.89 -0.02"]}, {"charge": -1, "method": "HSE06", "net_spin_μB": 0, "structure": "One Ga lies 0.59 Å inwards from a site of Te, with 3 Mo at 2.53 Å and 1 Te at 2.88 Å.", "Bader_charges_e": ["Ga +0.20"], "one_electron_levels_in_the_gap_eV": {"HSE06": ["0.13 (×2): filled, 69% on Mo, 25% on Te, 6% on Ga"], "r²SCAN+rVV10 with spin–orbit coupling": ["0.00 (×2): filled", "0.13 (×2): filled"]}, "charge_correction_eV": 0.63, "nearest_atoms": ["Ga 0.00 0.00 1.15", "Mo 0.00 -2.20 -0.10", "Mo -1.90 1.10 -0.10", "Mo 1.91 1.10 -0.10", "Te 0.00 0.00 -1.73", "Te -1.74 3.02 1.77", "Te 1.74 -3.01 1.76", "Te 3.48 0.00 1.77", "Te 1.74 3.02 1.77", "Te -1.74 -3.01 1.76", "Te -3.48 0.00 1.77", "Mo -3.47 -2.00 -0.04", "Mo 3.48 -2.00 -0.04"]}], "lowest_neutral_shapes_of_the_search": [{"method": "r²SCAN+rVV10, roughly, in the small cell", "above_the_lowest_eV": 0.0, "net_spin_μB": 1, "structure": "One Ga lies 0.58 Å inwards and 0.14 Å sideways from a site of Te, with 3 Mo at 2.50 (×2) and 2.63 Å and 1 Te at 2.89 Å."}, {"method": "r²SCAN+rVV10, roughly, in the small cell", "above_the_lowest_eV": 1.81, "net_spin_μB": 1, "structure": "One Mo lies 0.09 Å from the sheet's middle plane, in a hollow, with 2 Mo at 2.63 Å and 6 Te at 2.69 (×2), 2.70 (×2), 2.87 and 2.92 Å. One Ga lies 0.41 Å inwards and 0.13 Å sideways from a site of Te, with 2 Mo at 2.62 Å and 1 Te at 2.77 Å. A site of Mo is empty, and around it Te–Te is 3.57 (×2), 3.64 (×2), 3.70 and 3.91 Å, against 3.54 and 3.59 Å in the perfect sheet. Those two sites are 2.72 Å apart. Of the host's atoms, these have drawn together: Mo–Mo from 3.54 to 3.18 Å and Mo–Mo from 3.54 to 3.19 Å."}], "run_times": ["r²SCAN+rVV10 single point in our DFT code (36 atoms): 14 s on 4 vCPUs (AMD EPYC).", "r²SCAN+rVV10 rough relaxations of the search, up to eight in turn, in our DFT code, 17 runs (36 atoms): 71 to 4,166 s each on 4 vCPUs (AMD EPYC, Intel Xeon).", "relaxations with a learned potential, and not DFT (36 atoms): 6 s on one shared H100.", "relaxations with the learned potential PET-MAD, and not DFT (36 atoms): 39 s on 16 vCPUs (Intel Xeon).", "r²SCAN+rVV10 single point in our DFT code, 5 runs (108 atoms): 43 to 219 s each on 16 vCPUs (AMD EPYC, Intel Xeon, Intel Xeon 6975P-C).", "r²SCAN+rVV10 relaxation in our DFT code, 11 runs (108 atoms): 74 to 815 s each on 16 vCPUs (AMD EPYC, Intel Xeon).", "HSE06 single point in our DFT code (108 atoms): 14 s on one H100.", "HSE06 relaxation in our DFT code, 9 runs (108 atoms): 12 to 34 s each on one H200.", "HSE06 search for a lower electronic state in our DFT code, 3 runs (108 atoms): 46 to 61 s each on one H200.", "r²SCAN+rVV10 search for a lower electronic state in our DFT code, 3 runs (108 atoms): 416 to 499 s each on 16 vCPUs (AMD EPYC, Intel Xeon).", "screened hybrid single point in our DFT code (108 atoms): 31 s on one H200.", "screened hybrid single point with a search for a lower electronic state in our DFT code, 2 runs (108 atoms): 4,165 to 6,950 s each on 16 vCPUs (AMD EPYC 9755, Intel Xeon).", "rev-vdW-DF2 single point in our DFT code (108 atoms): 26 s on 16 vCPUs (AMD EPYC).", "rev-vdW-DF2 relaxation with a search for a lower electronic state in our DFT code, 3 runs (108 atoms): 114 to 277 s each on 16 vCPUs (Intel Xeon, Intel Xeon 6975P-C).", "r²SCAN+rVV10 spin–orbit single point in our DFT code (108 atoms): 15 s on one H200.", "r²SCAN+rVV10 spin–orbit single point with a search for a lower electronic state in our DFT code, 2 runs (108 atoms): 815 to 1,031 s each on 32 vCPUs (Intel Xeon).", "screened hybrid single point with a search for a lower electronic state in our DFT code (108 atoms): 139 s on one H200.", "r²SCAN+rVV10 spin–orbit single point with a search for a lower electronic state in our DFT code (108 atoms): 55 s on one H200."]}